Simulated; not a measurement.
{"material": "amorphous H₄₈Si₃₀C₁₇N₅ at 2.214 g/cm³", "nominal_atomic_percent": {"C": 17.0, "H": 48.0, "N": 5.0, "Si": 30.0}, "how_its_cells_were_made": "Learned potentials (NEPs) cooled 6 melts of about 152 atoms (starting temperature 3200 to 3700 K) at 7.2 to 33 K/ps, at the stated density. Of several coolings of each, the amorphous one of lowest energy was annealed by the learned potential PET-MAD. The amorphous ones were 6 from the NEP fitted to PBEsol. VASP, in r²SCAN+rVV10 without spin, then relaxed each glass's atoms at 0 K. Springs hindered gas molecules from forming while it was hot. The density is an input. So fast a quench leaves far more dangling bonds than a real film has, and the composition may really crystallise or unmix.", "remarks": ["Some of these results are doubtful; see the notes after them."], "cell": "Number 5 of 6. One cell's values scatter about the glass's.", "atoms_in_the_cell": {"C": 26, "H": 73, "N": 7, "Si": 46}, "structure": {"method": "A learned potential's quench, last relaxed in r²SCAN+rVV10 by our DFT code.", "cubic_cell_side_angstrom": 11.002, "positions_angstrom": {"C": [[2.51, 8.09, 5.93], [0.61, 8.38, 8.56], [0.31, 7.31, 0.59], [6.79, 2.67, 6.76], [6.53, 2.24, 9.77], [7.81, 4.93, 8.46], [10.04, 3.7, 3.19], [4.04, 5.52, 6.33], [6.45, 10.69, 7.86], [7.29, 5.4, 5.59], [2.65, 10.99, 5.49], [6.39, 7.47, 7.53], [4.56, 10.99, 10.7], [2.44, 2.3, 9.85], [2.1, 3.02, 6.86], [5.86, 0.62, 4.95], [8.67, 0.75, 5.84], [3.65, 9.23, 8.28], [10.92, 9.57, 5.84], [1.28, 0.28, 7.81], [9.81, 3.74, 6.46], [4.31, 10.33, 2.85], [4.28, 1.14, 7.87], [8.84, 7.51, 9.6], [4.69, 3.98, 8.58], [1.55, 8.98, 3.18]], "H": [[3.89, 1.83, 3.74], [5.25, 6.36, 3.31], [9.39, 1.33, 2.72], [7.88, 0.22, 3.22], [6.23, 9.4, 1.19], [5.88, 8.88, 9.62], [4.33, 6.58, 8.97], [1.93, 10.3, 0.48], [8.19, 3.15, 1.38], [10.24, 2.26, 0.74], [2.76, 6.12, 1.37], [3.29, 6.31, 3.89], [8.54, 4.6, 9.21], [4.56, 4.07, 9.67], [1.97, 2.64, 3.32], [10.14, 7.49, 3.02], [1.12, 6.33, 3.04], [5.36, 3.96, 4.51], [1.95, 0.66, 3.05], [5.23, 1.34, 4.42], [8.94, 8.17, 4.71], [4.04, 3.72, 2.61], [9.41, 6.05, 4.15], [7.42, 7.52, 3.75], [7.85, 9.29, 6.1], [0.41, 0.64, 10.48], [1.97, 4.94, 2.97], [1.92, 3.2, 1.24], [4.93, 9.19, 5.39], [9.05, 3.07, 10.32], [9.31, 5.37, 0.31], [9.99, 10.71, 3.68], [3.56, 8.06, 1.42], [0.15, 7.1, 4.87], [8.64, 7.45, 1.33], [0.76, 5.01, 1.28], [6.31, 0.73, 1.69], [6.7, 9.27, 3.8], [9.88, 9.09, 2.29], [7.67, 9.95, 10.23], [4.01, 2.11, 1.19], [1.23, 9.88, 2.65], [5.08, 5.22, 1.29], [4.57, 3.79, 0.2], [2.44, 4.99, 8.63], [0.81, 5.44, 6.96], [7.24, 7.85, 6.94], [8.51, 10.73, 1.37], [2.25, 0.73, 1.04], [6.09, 2.76, 1.56], [5.51, 7.31, 5.02], [4.07, 7.93, 3.69], [0.18, 3.52, 10.65], [10.98, 0.07, 1.65], [6.85, 4.51, 0.07], [0.38, 4.06, 8.8], [10.62, 4.57, 2.85], [3.54, 8.47, 5.88], [6.52, 2.62, 3.28], [8.89, 1.9, 8.26], [0.91, 4.05, 4.89], [8.04, 1.41, 0.77], [4.4, 2.75, 5.87], [1.56, 5.63, 5.26], [8.99, 0.75, 9.74], [0.78, 1.65, 2.49], [10.84, 2.19, 8.85], [2.37, 6.74, 10.21], [2.39, 6.63, 8.1], [6.31, 6.56, 10.14], [4.27, 8.22, 10.68], [6.36, 7.27, 1.37], [10.79, 5.82, 9.01]], "N": [[7.36, 2.74, 3.86], [10.21, 9.68, 10.71], [9.59, 6.82, 6.87], [9.36, 10.07, 8.14], [2.04, 9.6, 10.76], [0.2, 1.58, 5.13], [7.45, 5.25, 2.67]], "Si": [[6.47, 3.55, 8.37], [10.68, 3.26, 4.88], [7.27, 6.64, 9.02], [0.95, 1.32, 9.31], [3.1, 10.8, 7.4], [6.0, 6.03, 2.09], [6.61, 3.74, 5.26], [8.09, 10.41, 7.05], [5.73, 6.38, 6.14], [5.4, 10.62, 1.35], [10.11, 7.88, 5.55], [5.48, 9.96, 4.26], [9.86, 10.17, 1.3], [3.36, 8.74, 2.7], [1.51, 1.34, 6.23], [2.81, 3.84, 3.44], [10.46, 2.18, 2.18], [10.26, 7.08, 8.45], [10.22, 0.13, 5.07], [0.5, 7.54, 2.47], [3.77, 5.47, 8.16], [0.04, 9.91, 7.66], [5.75, 1.05, 6.73], [0.56, 4.05, 7.35], [3.21, 0.52, 3.77], [1.63, 3.73, 10.88], [9.5, 6.86, 0.27], [3.64, 9.44, 10.15], [7.94, 6.18, 4.05], [5.54, 0.72, 9.25], [5.55, 9.02, 8.18], [2.29, 8.05, 7.78], [3.36, 2.67, 8.29], [1.6, 9.41, 5.05], [2.8, 6.41, 5.27], [8.9, 9.36, 9.67], [8.66, 2.3, 6.87], [8.71, 5.27, 6.81], [3.38, 3.82, 5.71], [8.3, 3.78, 2.68], [5.96, 3.32, 0.2], [8.24, 1.83, 10.38], [0.63, 8.71, 10.43], [1.67, 5.97, 0.35], [7.55, 0.99, 4.41], [3.29, 1.32, 0.17]]}}, "density": {"method": "It's an input.", "g_per_cm3": 2.21}, "pressure": {"method": "The static pressure at that density, in r²SCAN+rVV10 by our DFT code.", "known_error": "It was within 1.5 GPa of VASP's in 19 films. It depends on the quench, and isn't a prediction of a deposited film's stress.", "gpa": 5.9}, "thermal_conductivity": {"method": "Calculated by the harmonic theory of Allen and Feldman, in r²SCAN+rVV10 without spin, by our plane-wave PAW DFT code. That relaxed the cell's atoms again at its volume, to 0.003 eV/Å, and found its force constants by perturbation theory, at 500 eV and the k-point (¼, ¼, ¼). They were interpolated to 4×4×4 wavevectors, with the long-ranged forces of the Born charges. A mode's diffusivity sums its couplings to the others by the heat flux, and we gave that sum's delta function a Gaussian's standard deviation of 1.7 meV, which is four spacings of the lower half of the modes. The modes have Bose–Einstein statistics, and the structure is frozen at every temperature. Anharmonicity, the long free paths of sound waves, any electrons' heat and a film's interfaces are left out.", "known_error": "It failed its check, and can read far too low. For 17 films of silicon nitride, silicon and carbon at room temperature, it gave a median 0.7 of the measured value, and 0.4 to 1.0 for eight in ten. It told them apart no better than one constant does. Hydrogenated silicon came out at a third of the measured value, and a bulk diamond-like carbon at under a tenth. Three carbon films read 0.8 to 1.5 at room temperature, and 0.4 to 0.9 at 100 K.", "cautions": ["Some of these results are doubtful; see the notes after them."], "at_300_k_w_per_m_k": 0.843, "along_x_y_and_z_at_300_k_w_per_m_k": [0.834, 0.938, 0.755], "by_temperature_w_per_m_k": {"100 K": 0.354, "150 K": 0.524, "200 K": 0.654, "250 K": 0.759, "300 K": 0.843, "400 K": 0.963, "500 K": 1.04, "600 K": 1.09}, "notes_on_the_results": {"cautions": ["In this cell, halving or doubling the Gaussian changes the value at 100 K by 11%."]}}, "dielectric_response": {"method": "Perturbation theory in r²SCAN+rVV10 by our DFT code, on a shifted 2×2×2 mesh, with the ions' part from the harmonic modes at Γ. One soft mode can dominate that part in a cell.", "known_error": "These weren't checked against measurements, and defect levels in a quenched cell's gap can inflate them. In 16 cells the electronic constant was a median 7% above that of a method in VASP, and the static one 11%.", "electronic_dielectric_constant": 5.0, "static_dielectric_constant": 7.7, "mean_born_charges_e": {"C": -2.3, "H": -0.43, "N": -2.55, "Si": 2.37}}, "notes_on_the_results": {"remarks": ["The cells together hold free molecules, which a real film might lose: 1 H4Si."]}, "run_times": ["r²SCAN+rVV10 relaxation, perturbation theory with a field and Allen–Feldman sums in our DFT code (152 atoms): 932 s on 16 vCPUs (AMD EPYC)."]}